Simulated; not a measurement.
{"formula": "Na2PdH6", "space_group": "Fm-3m", "property": "relaxed structure and formation energy", "method": {"name": "r²SCAN", "program": "dft", "known_error": "On compounds other than oxides and halides in our tests, it missed measured formation enthalpies by 0.06 eV per atom and volumes by 1.6% on average. Its competing phases and elements may have used any of our builds. Put on one zero, their energies agreed within 0.13 meV per atom in nine of ten, but about one magnetic run in fifty ended in another state."}, "notes": ["A learned potential took the relaxation's first steps, and DFT finished it. No distortion of lower symmetry was looked for, except any that an order of spins or orbitals brings, so the crystal may be unstable against one.", "The hull is built from a list of measured and predicted phases of these elements, in the same method. Most of those were relaxed by a learned potential and then loosely by DFT, which in a few left the potential's cell as it was.", "In our tests the cohesive energies of 22 transition metals missed by 0.4 eV per atom on average, and a compound carries its elements' errors in proportion.", "The formation energy leaves out zero-point energy, which matters with so much hydrogen.", "The formation energy is relative to bcc Na, fcc Pd (ferromagnetic in r²SCAN, unlike the real metal; the moments lower that metal by about 10 meV per Pd atom) and H₂ molecules.", "Our list of phases has no other structure of this formula, so none was compared.", "The gap in r²SCAN is typically 20 to 30% too narrow, by our tests."], "structure": {"cell": {"a": 7.268}, "sites": [["Na", "8c", 0.25, 0.25, 0.25], ["Pd", "4a", 0, 0, 0], ["H", "24e", 0.2233, 0, 0]], "relaxed_in": "r²SCAN", "before_relaxation": {"source": "a calculated one from the Alexandria database", "space_group": "Fm-3m", "cell": {"a": 7.23}, "sites": [["Na", "8c", 0.25, 0.25, 0.25], ["Pd", "4a", 0, 0, 0], ["H", "24e", 0.2269, 0, 0]]}}, "values": {"formation_energy_eV_per_atom": -0.245, "energy_above_hull_meV_per_atom": 0, "cohesive_energy_eV_per_atom": 2.5, "band_gap_eV": 3.24, "gap_is_direct": false, "least_direct_gap_eV": 4.03, "density_g_per_cm3": 2.74, "volume_Å3_per_atom": 10.67, "magnetic_order": "none", "dimensions_of_bonding": 3, "is_polar": false, "nearest_neighbours_Å": {"Pd–H": 1.62, "Na–H": 2.58}, "neighbours": {"Na": "12 H at 2.58 Å [NaH₁₂ cuboctahedron]", "Pd": "6 H at 1.62 Å [PdH₆ octahedron]", "H": "1 Pd at 1.62 Å and 4 Na at 2.58 Å"}, "shortest_distances_of_other_pairs_Å": {"Na–Pd": 3.15, "Na–Na": 3.63}, "lowest_mixture_of_other_formulas": [{"formula": "Na2PdH4", "space_group": "I4/mmm", "share_of_atoms": 0.778, "formation_energy_eV_per_atom": -0.315, "structure_is_from": "the Materials Project"}, {"formula": "H2", "share_of_atoms": 0.222}], "energy_above_that_mixture_meV_per_atom": 0}, "notes_on_the_results": {"notes": ["Through its 12 H, Na shares faces with 6 Na and 4 Pd, and corners with 12 Na. Through its 6 H, Pd shares faces with 8 Na.", "The relaxed crystal is itself among the listed phases, one built by analogy with a form of Na₂PtH₆.", "No moments survive from a start with parallel spins.", "The band gap is indirect, from a point near k = (0.4, 0.4, 0.05) to X. The least direct gap lies at X. Here k is in the reciprocal axes of the conventional cell."]}, "run_times": {"relaxation_and_ground_state": ["The learned potential PET-MAD, first guess at the structure, which DFT may not use (9 atoms): 16 s on 4 vCPUs (AMD EPYC).", "r²SCAN single point, 2 runs (9 atoms): 4 s (5×5×5 k-mesh, spin-polarised) and 5 s (432 k-points) on 4 vCPUs.", "r²SCAN relaxation (9 atoms, 5×5×5 k-mesh, 5 steps): 6 s on 4 vCPUs (AMD EPYC).", "r²SCAN single point with band energies, 3 runs (9 atoms, 5×5×5 k-mesh): from 4 s (bands at 30 k-points) to 4 s (bands at 11 k-points) on 4 vCPUs, summing to 12 s.", "Together these used 2.9 vCPU-minutes."]}}